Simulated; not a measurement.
{"formula": "Rh2TaSi", "space_group": "Cmcm", "property": "orbital make-up of the electronic states", "method": {"name": "r²SCAN, with Löwdin's projections of the states", "program": "our DFT code", "known_error": "In our tests on 61 crystals, our DFT code and VASP agreed within 0.05 eV on a centre and 1 point on a share nine times in ten, but another choice of orbitals often changes a share by 10 to 60% of itself, and typically moves a centre by 0.1 eV, or by 0.3 for an early metal's d and 0.7 for a metal's p."}, "notes": ["Our DFT code projects the states on free atoms' orbitals, made orthogonal by Löwdin's method, and our own script averages over energy, so counts and shares are approximate.", "A shell's centre is the mean energy of the middle 80% of its filled states, over all its element's atoms, and its marks are the means around their 10% and 90% points. Its count includes its share of the bonds, so a formally empty shell has one too.", "Energies are from the Fermi level, and states are counted down to −12 eV, or −17 for Ta 5d and Si 3p. A shell may have gaps between its marks, so its centre is a mean and needn't be a level. Weight in a distant band can pull a mark far out, and the centre too.", "Densities of states are of both spins, and are converged to about 5%, except beside narrow peaks and in dips. Those at the Fermi level are averaged over about 0.1 eV, so beside a steep edge they take in its tail.", "The rest of the states lies in shells that aren't named, such as most elements' outer s, or in no orbital, as between the atoms. Most metals' empty p shells aren't projected on, so their neighbours' counts and shares take in part of that weight.", "These states are calculated without spin–orbit coupling, which would split Ta 5d."], "structure": {"cell": {"a": 3.589, "b": 9.439, "c": 6.802}, "sites": [["Rh", "8f", 0, 0.1371, 0.047], ["Ta", "4c", 0, 0.4453, 0.25], ["Si", "4c", 0, 0.7283, 0.25]], "relaxed_in": "r²SCAN", "starting_structure": "a calculated one from the Alexandria database"}, "values": {"filled_shells": {"Rh 4d": {"electrons_per_atom": 8.3, "centre_eV": -3.41, "lower_mark_eV": -5.7, "upper_mark_eV": -1.2}, "Ta 5d": {"electrons_per_atom": 3.8, "centre_eV": -3.03, "lower_mark_eV": -6.3, "upper_mark_eV": -0.8}, "Si 3p": {"electrons_per_atom": 2.8, "centre_eV": -4.79, "lower_mark_eV": -6.8, "upper_mark_eV": -1.4}}, "states_at_the_fermi_level_per_eV_per_atom": 0.35, "mean_states_per_eV_per_atom_in_ranges_from_the_fermi_level": {"−1.5 to 0 eV": 0.67, "−0.3 to 0 eV": 0.37, "0 to 0.3 eV": 0.35, "0 to 1.5 eV": 0.6}, "shares_at_the_fermi_level_percent": {"Rh 4d": 42, "Ta 5d": 34, "Si 3p": 15, "the rest": 8}, "states_at_the_fermi_level_per_eV_per_atom_of_its_element": {"Rh 4d": 0.3, "Ta 5d": 0.48, "Si 3p": 0.22}}, "ground_state": {"method": "r²SCAN", "program": "our DFT code", "energy_above_hull_meV_per_atom": 44, "magnetic_order": "none"}, "notes_on_the_results": {"notes": ["Within 1.5 eV of the Fermi level the density of states, per eV and atom and averaged over about 0.1 eV, is highest (1.05) at −1.10 eV. Within 1.5 eV of the Fermi level it is lowest (0.34) at +0.10 eV."]}, "run_times": {"this_property": ["Our DFT code, r²SCAN single point with density of states (8 atoms, 605 k-points, 4,000-point k-mesh for the density of states): 18 s on 16 vCPUs (AMD EPYC)."]}}